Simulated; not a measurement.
{"formula": "C14H14ClNO4", "space_group": "Cc", "property": "orbital make-up of the electronic states", "method": {"name": "r²SCAN+rVV10, with Löwdin's projections of the states", "program": "our DFT code", "known_error": "In our tests on 61 crystals, our DFT code and VASP agreed within 0.05 eV on a centre and 1 point on a share nine times in ten, but another choice of orbitals often changes a share by 10 to 60% of itself, and typically moves a centre by 0.1 eV, or by 0.3 for an early metal's d and 0.7 for a metal's p."}, "notes": ["Our DFT code projects the states on free atoms' orbitals, made orthogonal by Löwdin's method, and our own script averages over energy, so counts and shares are approximate.", "A shell's centre is the mean energy of the middle 80% of its filled states, over all its element's atoms, and its marks are the means around their 10% and 90% points. Its count includes its share of the bonds, so a formally empty shell has one too.", "Energies are from the valence-band top, and states are counted down to −12 eV. A shell may have gaps between its marks, so its centre is a mean and needn't be a level. Weight in a distant band can pull a mark far out, and the centre too.", "The shares of the highest filled and the lowest empty state are means over any states that are degenerate with them. Those within 0.3 eV can differ, since a flatter band nearby can outweigh that state.", "The rest of the states lies in shells that aren't named, such as most elements' outer s, or in no orbital, as between the atoms.", "The remaining notes are on the crystal's structure and ground state.", "In a crystal of molecules, the gap in r²SCAN+rVV10 was typically 35 to 45% narrower than by G₀W₀ in our tests."], "caution": "Some of these results are doubtful; see the notes after them.", "structure": {"cell": {"a": 4.589, "b": 23.573, "c": 12.387, "beta": 91.56}, "sites": [["C", "4a", 0, 0.0157, 0], ["C", "4a", -0.0068, 0.222, 0.4667], ["C", "4a", 0.0556, 0.016, 0.8894], ["C", "4a", 0.0806, 0.2253, 0.5749], ["C", "4a", 0.1128, 0.3917, 0.1959], ["C", "4a", 0.1323, 0.0743, 0.2935], ["C", "4a", 0.163, 0.3535, 0.0083], ["C", "4a", 0.2714, 0.0198, 0.3333], ["C", "4a", 0.27, 0.1528, 0.1873], ["C", "4a", 0.2563, 0.4422, 0.517], ["C", "4a", 0.2452, 0.3513, 0.1173], ["C", "4a", 0.2817, 0.3169, 0.9336], ["C", "4a", 0.3613, 0.4453, 0.3411], ["C", "4a", 0.451, 0.3104, 0.1487], ["H", "4a", 0.024, 0.369, 0.2641], ["H", "4a", -0.0004, 0.3845, -0.0169], ["H", "4a", 0.0494, 0.0996, 0.3598], ["H", "4a", 0.0611, 0.4624, 0.5482], ["H", "4a", 0.0924, 0.2498, 0.4085], ["H", "4a", 0.2487, 0.2547, 0.602], ["H", "4a", 0.2144, 0.3193, 0.8493], ["H", "4a", 0.3612, -0.0024, 0.2643], ["H", "4a", 0.3221, 0.4068, 0.5692], ["H", "4a", 0.459, 0.1742, 0.1533], ["H", "4a", 0.4523, 0.0299, 0.3894], ["H", "4a", 0.4447, 0.4548, 0.1822], ["H", "4a", 0.4537, 0.4336, 0.7356], ["H", "4a", 0.4349, 0.0854, 0.6546], ["O", "4a", 0.0205, 0.1688, 0.1764], ["O", "4a", 0.1214, 0.0124, 0.5746], ["O", "4a", 0.1861, 0.4198, 0.4109], ["O", "4a", 0.3576, 0.1069, 0.2412], ["N", "4a", 0.3283, 0.4322, 0.2378], ["Cl", "4a", 0.0466, 0.1976, 0.7851]], "relaxed_in": "r²SCAN+rVV10", "starting_structure": "a measured one from the Crystallography Open Database"}, "values": {"filled_shells": {"C 2p": {"electrons_per_atom": 2.6, "centre_eV": -5.4, "lower_mark_eV": -9.3, "upper_mark_eV": -1.5}, "H 1s": {"electrons_per_atom": 0.7, "centre_eV": -5.89, "lower_mark_eV": -9.8, "upper_mark_eV": -2.9}, "O 2p": {"electrons_per_atom": 4.3, "centre_eV": -4.41, "lower_mark_eV": -8.0, "upper_mark_eV": -1.2}, "N 2p": {"electrons_per_atom": 3.5, "centre_eV": -5.7, "lower_mark_eV": -10.2, "upper_mark_eV": -0.9}, "Cl 3p": {"electrons_per_atom": 5.1, "centre_eV": -3.54, "lower_mark_eV": -6.7, "upper_mark_eV": -1.8}}, "shares_within_0.3_eV_of_the_valence_band_top_percent": {"C 2p": 52, "O 2p": 25, "N 2p": 17, "H 1s": 4, "the rest": 3}, "shares_within_0.3_eV_of_the_conduction_band_bottom_percent": {"C 2p": 74, "O 2p": 10, "H 1s": 4, "N 2p": 3, "Cl 3p": 1, "the rest": 7}, "shares_of_the_highest_filled_state_percent": {"C 2p": 54, "O 2p": 27, "N 2p": 13, "H 1s": 3, "the rest": 2}, "shares_of_the_lowest_empty_state_percent": {"C 2p": 86, "H 1s": 2, "Cl 3p": 1, "N 2p": 1, "O 2p": 1, "the rest": 9}}, "ground_state": {"method": "r²SCAN+rVV10", "program": "our DFT code", "energy_above_hull_meV_per_atom": 254, "magnetic_order": "none"}, "notes_on_the_results": {"notes": ["What a shell has below the lowest energy that is counted, as in the 2s bands of N, O and F, is left out, so its count can be short. That limit may run through a band here, so the marks and centres of N 2p may depend on it.", "The remaining notes are on the crystal's structure and ground state.", "The crystal's relaxation moved far from the starting structure.", "Its volume ends 6% smaller than in the measured structure from which it began. The calculation leaves out thermal and zero-point expansion."]}, "run_times": {"this_property": ["Our DFT code, r²SCAN+rVV10 single point with density of states (68 atoms, 108 k-points, 720-point k-mesh for the density of states): 15 min on 16 vCPUs (Intel Xeon)."]}}